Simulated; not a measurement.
{"formula": "Ag2HgSiS4", "space_group": "Pmn2_1", "property": "electronic permittivity and Born charges", "method": {"name": "HSE06 perturbation theory, with the ions held, on the structure from r²SCAN", "program": "dft", "known_error": "In our tests of HSE06 on 19 crystals without moments, the electronic permittivity was typically 2% from the measured one, and at worst 35% too low."}, "notes": ["Those differ slightly, which adds to the error of any difference between the runs, and can by itself fail a check.", "The indices and the reflectance, at normal incidence, hold well below the gap and above the vibrations, and the polarisability is by Clausius and Mossotti's relation. A single permittivity is a mean over directions, and the single index and the reflectance follow from the mean electronic permittivity. The principal indices are listed lowest first, and the birefringence is their spread.", "Tensors have x along a and y in the plane of a and b, and a Born tensor is that of the atom at its site's listed position, with a row for each direction of the field. An element's sites are numbered in the structure's order.", "The structure's stability wasn't tested in HSE06.", "The values leave out spin–orbit coupling.", "The remaining notes are on the crystal's structure and ground state.", "r²SCAN puts Cu's and Ag's filled d levels too high, so such a compound's gap is typically 0.6 to 1.1 eV too narrow, and can close."], "caution": "Some of these results are doubtful; see the notes after them.", "values": {"electronic_permittivity": 6.01, "refractive_index": 2.45, "principal_refractive_indices": [2.406, 2.441, 2.503], "birefringence": 0.097, "reflectance_below_the_gap": 0.177, "electronic_polarisability_Å3_per_formula_unit": 26.7, "electronic_permittivity_tensor": [[5.96, 0, 0], [0, 5.79, 0], [0, 0, 6.27]], "born_charges_e": [{"site": "Ag", "mean": 1.1, "tensor": [[0.93, -0.06, -0.05], [0.05, 1.24, 0], [0.04, -0.04, 1.13]]}, {"site": "Hg", "mean": 2.61, "tensor": [[2.91, 0, 0], [0, 2.14, 0.03], [0, -0.22, 2.78]]}, {"site": "Si", "mean": 2.91, "tensor": [[3.17, 0, 0], [0, 2.4, -0.24], [0, 0.62, 3.16]]}, {"site": "S1", "mean": -1.87, "tensor": [[-1.16, 0, 0], [0, -2.32, -0.52], [0, -0.74, -2.13]]}, {"site": "S2", "mean": -1.95, "tensor": [[-1.14, 0, 0], [0, -1.54, 0.44], [0, 0.19, -3.17]]}, {"site": "S3", "mean": -1.95, "tensor": [[-2.81, -0.31, 0.27], [-0.23, -1.57, 0.3], [0.26, 0.18, -1.45]]}]}, "structure": {"cell": {"a": 7.665, "b": 7.04, "c": 6.636}, "sites": [["Ag", "4b", 0.2412, 0.1707, 0], ["Hg", "2a", 0, 0.3673, 0.4858], ["Si", "2a", 0, 0.6756, 0.9825], ["S", "2a", 0, 0.3913, 0.8726], ["S", "2a", 0, 0.6852, 0.3037], ["S", "4b", 0.2252, 0.827, 0.8778]], "relaxed_in": "r²SCAN", "starting_structure": "a guess, made by putting other elements into another crystal's structure, and relaxing or resizing it with learned potentials"}, "ground_state": {"method": "r²SCAN", "program": "dft", "energy_above_hull_meV_per_atom": 0, "magnetic_order": "none"}, "notes_on_the_results": {"notes": ["The field's k-mesh was a little too coarse. So HSE06's response is corrected by two thirds of the change that r²SCAN shows from that mesh to a converged one, since HSE06's electronic permittivity changed by about that share in our tests. Uncorrected, the mean electronic permittivity is 5.93.", "Where the gap without exact exchange is narrow or closed, as it is here, HSE06's electronic permittivity can be far off."]}, "run_times": {"this_property": ["HSE06 single point (16 atoms, 36 k-points): 50 s on 16 vCPUs (AMD EPYC).", "HSE06 DFPT permittivity and Born charges with their ground state (16 atoms, 36 k-points): 22 min on 32 vCPUs (AMD EPYC).", "r²SCAN DFPT permittivity and Born charges with their ground state (16 atoms, 36 k-points): 2.0 min on 16 vCPUs (AMD EPYC).", "r²SCAN DFPT permittivity and Born charges with their ground state (16 atoms, 72 k-points, 294-point k-mesh for the density and further k-points of its own for the field's response): 2.4 min on 16 vCPUs (AMD EPYC).", "Together these used 13 vCPU-hours."]}}